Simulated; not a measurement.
{"formula": "Rb2MnU3O12", "space_group": "R-3m", "property": "Bader charges", "method": {"name": "r²SCAN+U (U = 1.7 eV on Mn and 1 eV on uranium), with Bader's analysis of the density", "program": "our DFT code", "known_error": "In our tests on over 100 crystals, our DFT code's and VASP's mean charges of an element differed by 0.01 e in the median, and by about 0.3 e at most, in perchlorates, where our DFT code's match a calculation with all the electrons."}, "notes": ["Sites are numbered by element in the order of the structure's list, and are given only where an element's atoms differ by 0.05 e or more.", "A Bader charge is not an oxidation state: in a salt it's usually smaller, and in an alloy it also counts how the atoms share the space.", "Our own script averages the atoms' charges, and gives any maximum of the density on a bond between two like atoms of a non-metal or metalloid to those atoms.", "The values leave out spin–orbit coupling.", "The remaining notes are on the crystal's structure and ground state.", "In our tests on oxides, the gap in r²SCAN with a U missed measured ones by 0.5 eV on average, and was about as often too wide as too narrow.", "With spin–orbit coupling a gap in r²SCAN+U is usually too narrow, so it needn't be nearer the real one than the gap without.", "r²SCAN+U can choose the wrong magnetic order, or give one to a crystal that really has none."], "caution": "The crystal's structure or ground state is in some doubt; see the notes after the results.", "structure": {"cell": {"a": 7.826, "c": 17.489}, "sites": [["Rb", "6c", 0, 0, 0.3679], ["Mn", "3a", 0, 0, 0], ["U", "9d", 0.5, 0, 0.5], ["O", "18h", 0.1153, 0.8847, 0.9397], ["O", "18h", 0.128, 0.872, 0.1989]], "relaxed_in": "r²SCAN+U (U = 1.7 eV on Mn and 1 eV on uranium)", "starting_structure": "a calculated one from the Alexandria database"}, "values": {"mean_charges_e": {"Rb": 0.92, "Mn": 2.08, "U": 3.05, "O": -1.09}, "charges_of_unlike_sites_e": {"O1": -1.04, "O2": -1.14}, "mean_basin_volumes_Å3": {"Rb": 30.9, "Mn": 6.6, "U": 14.2, "O": 16.2}}, "ground_state": {"method": "r²SCAN+U", "program": "our DFT code", "energy_above_hull_meV_per_atom": 45, "magnetic_order": "antiferromagnetic", "kind_of_order_is_decided_in_this_method": false}, "notes_on_the_results": {"notes": ["The remaining notes are on the crystal's structure and ground state.", "The magnetic order is undecided, since the lowest states are too close to rank with confidence. The spins lie 7.4 Å or more apart and hardly couple, so they would be paramagnetic at all but the lowest temperatures.", "The ground state's band edges weren't searched for again with spin–orbit coupling, so its gap with that may be too wide."]}, "run_times": {"this_property": ["Our DFT code, r²SCAN+U single point with Bader charges (36 atoms, 108 k-points, spin-polarised): 53 s on 16 vCPUs (AMD EPYC)."]}}